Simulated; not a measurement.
{"formula": "HgCdS2", "space_group": "Pmn2_1", "property": "point defect", "of": {"defect": "S on Hg's site"}, "method": {"name": "HSE06 supercell at one k-point, with the atoms held where r²SCAN+rVV10 left them after a search in PBEsol, and corrected for its size", "program": "VASP 6.6.1, with our DFT code for the band gap and the permittivities, and pydefect 0.10.1 for the correction", "known_error": "This sort of defect wasn't checked systematically, but donors' levels deeper than 0.1 eV were 0.3 eV from measured ones on average, and anion vacancies' 0.5 eV."}, "notes": ["Charges from +4 to 0 were calculated, in a supercell of 48 atoms whose images lie 9.9 Å apart. There, at one mean-value k-point, away from Γ, VASP relaxed 16 defect structures with PBEsol, and then, with r²SCAN+rVV10, the best at each charge that the defect held. A relaxation stops, often at its first step in the second functional, once it is predicted to gain under 4 meV more in the first or 8 meV in the second, and that gain is counted. One that runs out of steps may have up to 50 meV left. The size correction (after Kumagai and Oba) uses a static permittivity of 12.4 to 14.1 by axis.", "The remaining notes are on the crystal's structure and ground state.", "Without spin–orbit coupling, a narrow gap in r²SCAN+rVV10 of a compound of Sb, Te, Hg or Tl can be too wide as well as too narrow."], "caution": "Some of these results are doubtful; see the notes after them.", "values": {"host_band_gap_eV": 1.24, "stable_charges": [2, 1, 0], "further_charges_may_be_stable": true, "transition_levels": [{"charges": "+2/+1", "above_valence_band_eV": 0.2, "below_conduction_band_eV": 1.04}, {"charges": "+1/0", "above_valence_band_eV": 0.66, "below_conduction_band_eV": 0.58}]}, "structure": {"cell": {"a": 4.162, "b": 7.18, "c": 6.78}, "sites": [["Hg", "2a", 0, 0.0849, 0], ["Cd", "2a", 0, 0.4174, 0.4981], ["S", "2a", 0, 0.0846, 0.6222], ["S", "2a", 0, 0.4207, 0.1242]], "relaxed_in": "r²SCAN+rVV10", "starting_structure": "a calculated one from the Alexandria database"}, "ground_state": {"method": "r²SCAN+rVV10", "program": "our DFT code", "energy_above_hull_meV_per_atom": 25, "magnetic_order": "none"}, "notes_on_the_results": {"notes": ["VASP then ran HSE06 on four of the defect's structures and on the perfect cell, with the atoms held. Those are the states that were stable in r²SCAN or might become so, and the hybrid hasn't tested any other charge. The valence-band top is the perfect cell's highest level, moved by r²SCAN's step from its k-point to the true top, and the gap of 1.2 eV is HSE06's by our DFT code. These values leave out spin–orbit coupling, which narrows the ground state's gap by 0.02 eV.", "As the Fermi level rises through the gap, the defect's charge goes from +2 to +1, then 0. (+2/+1) lies 0.20 eV above the valence-band top and 1.04 eV below the conduction-band bottom. (+1/0) lies 0.66 eV above the valence-band top and 0.58 eV below the conduction-band bottom. No negative state was found to be stable in the gap.", "Counting from the valence-band top, the study from r²SCAN+rVV10's energies, in the same gap, has (+2/+1) at 0.24 eV; (+1/0) at 0.58 eV.", "At a charge of +2, it has 3 S at 2.01 to 2.61 Å, where Hg had 4 S at 2.55 Å (of which 1 S is now 2.86 Å away), and lies 0.3 Å off the site. At a charge of +1, with one unpaired electron and 43% of the atoms' spin on one S, it has 2 S at 2.02 to 2.09 Å, where Hg had 4 S at 2.55 Å (of which 2 S are now 2.95 Å away), and lies 0.6 Å off the site. At a charge of 0, it has 2 S at 2.15 Å, where Hg had 4 S at 2.55 Å (of which 2 S are now 2.81 to 3.28 Å away), and lies 0.9 Å off the site.", "No run was made at a negative charge, since the search stops where PBEsol shows no level of the defect's own for more electrons, so such a state isn't ruled out. That near the valence-band top, and at so high a charge, (+2/+1) may not lie in the gap at all, given the error of the correction for the cell's size.", "Places off the site weren't searched at a charge of +4, and so small an ion may lie lower at one. Only the nearest neighbours are listed, so longer bonds may be left out."]}, "run_times": {"this_property": ["Our DFT code, r²SCAN single point, 2 runs (8 atoms): 9 s (54 k-points) and 19 s (180 k-points) on 4 vCPUs (AMD EPYC).", "Our DFT code, r²SCAN single point with band energies (8 atoms, 128 k-points, bands at 142 k-points): 17 s on 16 vCPUs (AMD EPYC).", "Our DFT code, r²SCAN single point with band energies, 2 runs (8 atoms, bands at 4 k-points): 15 s (108 k-points) and 17 s (128 k-points) on 4 vCPUs (AMD EPYC).", "Our DFT code, HSE06 single point (8 atoms, 108 k-points): 58 s on 16 vCPUs (AMD EPYC).", "Our DFT code, r²SCAN DFPT Γ-point phonons, permittivity and Born charges with their ground state (8 atoms, 180 k-points, further k-points of its own for the field's response): 65 s on 16 vCPUs (AMD EPYC).", "pydefect, finite-size charge corrections, 17 runs: 2 s each on 4 vCPUs (AMD EPYC), summing to 34 s.", "Its runs, timed or not, include those on the perfect crystal, and the semilocal search for the defect's structures."]}}